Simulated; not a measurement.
{"formula": "SrLaCu2", "space_group": "R3m", "property": "relaxed structure and formation energy", "method": {"name": "r²SCAN+rVV10", "program": "dft", "known_error": "On layered crystals in our tests, it missed measured formation enthalpies by 0.08 eV per atom and volumes by 1.9% on average. Its competing phases and elements may have used any of our builds. Put on one zero, their energies agreed within 0.13 meV per atom in nine of ten, but about one magnetic run in fifty ended in another state."}, "notes": ["A learned potential took the relaxation's first steps, and DFT finished it. No distortion of lower symmetry was looked for, except any that an order of spins or orbitals brings, so the crystal may be unstable against one.", "The hull is built from a list of measured and predicted phases of these elements, in the same method. Most of those were relaxed by a learned potential and then loosely by DFT, which in a few left the potential's cell as it was.", "In our tests the cohesive energies of 22 transition metals missed by 0.4 eV per atom on average, and a compound carries its elements' errors in proportion.", "The states at the Fermi level are averaged over about 0.1 eV.", "A label such as Cu1 counts that element's sites, in the structure's order."], "caution": "Some of these results are doubtful; see the notes after them.", "structure": {"cell": {"a": 4.248, "c": 22.29}, "sites": [["Sr", "3a", 0, 0, 0], ["La", "3a", 0, 0, 0.174], ["Cu", "3a", 0, 0, 0.4267], ["Cu", "3a", 0, 0, 0.7607]], "relaxed_in": "r²SCAN+rVV10", "before_relaxation": {"source": "a calculated one from the Alexandria database", "space_group": "R3m", "cell": {"a": 4.27, "c": 22.675}, "sites": [["Sr", "3a", 0, 0, 0], ["La", "3a", 0, 0, 0.1733], ["Cu", "3a", 0, 0, 0.4267], ["Cu", "3a", 0, 0, 0.7605]]}}, "values": {"formation_energy_eV_per_atom": -0.046, "energy_above_hull_meV_per_atom": 86, "cohesive_energy_eV_per_atom": 3.65, "band_gap_eV": 0.0, "states_at_fermi_level_per_eV_per_atom": 0.9, "unenhanced_sommerfeld_coefficient_mJ_per_K2_per_mol_of_atoms": 2.12, "density_g_per_cm3": 5.06, "volume_Å3_per_atom": 29.03, "magnetic_order": "antiferromagnetic", "kind_of_order_is_decided_in_this_method": false, "net_moment_μB_per_formula_unit": 0.0, "dimensions_of_bonding": 2, "is_polar": true, "nearest_neighbours_Å": {"Cu–Cu": 2.45, "La–Cu": 3.03, "Sr–Cu": 3.22}, "neighbours": {"Sr": "6 Cu (3 at 3.22 and 3 at 3.23 Å)", "La": "6 Cu (3 at 3.03 and 3 at 3.04 Å)", "Cu1": "3 Cu at 2.45 Å, 3 La at 3.04 Å and 3 Sr at 3.22 Å", "Cu2": "3 Cu at 2.45 Å, 3 La at 3.03 Å and 3 Sr at 3.23 Å"}, "shortest_distances_of_other_pairs_Å": {"Sr–La": 3.88}, "lowest_mixture_of_other_formulas": [{"formula": "LaCu2", "space_group": "P6/mmm", "share_of_atoms": 0.75, "formation_energy_eV_per_atom": -0.175, "structure_is_from": "the Materials Project"}, {"formula": "Sr", "share_of_atoms": 0.25}], "energy_above_that_mixture_meV_per_atom": 86}, "notes_on_the_results": {"notes": ["The strongest bonds, judged by their lengths, form layers, and the shortest contact between those is Sr–La at 4.32 Å.", "The formation energy is relative to fcc Sr (ferromagnetic in r²SCAN+rVV10, unlike the real metal; the moments lower that metal by about 8 meV per Sr atom), double hcp La and fcc Cu.", "Another structure of this formula, one built by analogy with a form of LaMgCu₂, in space group P6_3/mmc, lies 56 meV per atom above the crystal.", "The magnetic order is undecided, since the lowest states are too close to rank with confidence. Only some starts reach its moments, and DFT often gives such a metal moments that the real one lacks, so this one's may not be real."]}, "run_times": {"relaxation_and_ground_state": ["The learned potential PET-MAD, first guess at the structure, which DFT may not use (4 atoms): 20 s on 4 vCPUs (AMD EPYC).", "r²SCAN+rVV10 single point, 7 runs: from 7 s (4 atoms, 338 k-points, light settings) to 38 s (8 atoms, 169 k-points, spin-polarised, light settings) on 4 vCPUs (AMD EPYC), summing to 2.1 min.", "r²SCAN+rVV10 single point, 3 runs (8 atoms, spin-polarised): from 36 s to 65 s (both of those: 196 k-points, light settings) on 16 vCPUs (AMD EPYC), summing to 2.8 min.", "r²SCAN+rVV10 relaxation (4 atoms, 392 k-points, 6 steps): 18 s on 4 vCPUs (AMD EPYC).", "r²SCAN+rVV10 relaxation, 4 runs: from 18 s (4 atoms, 392 k-points, spin-polarised, 5 steps) to 51 s (4 atoms, 2,048 k-points, spin-polarised, 5 steps) on 16 vCPUs (AMD EPYC), summing to 1.8 min.", "r²SCAN+rVV10 single point with band energies (8 atoms, 1,024 k-points, bands at 111 k-points, spin-polarised): 87 s on 16 vCPUs (AMD EPYC).", "Together these used 1.8 vCPU-hours."]}}